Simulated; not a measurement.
{"formula": "KSb2", "space_group": "C2/m", "property": "lattice thermal conductivity", "of": {"temperature_K": 300}, "method": {"name": "the phonons' Boltzmann equation with three-phonon, four-phonon and isotope scattering, and wave-like tunnelling between branches, on forces from r²SCAN+rVV10", "program": "The DFT code, phono3py 4.13 and FourPhonon 1.3, with our own scripts for the force constants", "known_error": "In our test of r²SCAN near 300 K on 44 crystals that are bonded in three dimensions, it lay typically 13% above single crystals' measured values and 50% above polycrystals', and one in ten was off by a factor of 2."}, "notes": ["The conductivity is a mean over directions, for the perfect lattice as it is at 0 K, whether or not that survives to this temperature.", "The force constants were fitted to the forces in 244 randomly displaced supercells, with Born charges found by perturbation theory with r²SCAN.", "The strongest bonds set the cubic forces' share, which says little of a loosely held atom.", "The carriers' medians are weighted by the heat that each mode carries, and that of the free path needn't be the product of the other two. These medians follow whichever modes still carry the heat, so more scattering can raise them.", "The carriers' speed along a direction is only its part that way, and the figures that name no direction are of the mean.", "Branches are counted from the lowest at each wavevector.", "The phonons' mesh has 2,090 wavevectors, and a listed mode's share of the heat is that of all its equivalent wavevectors together. The modes nearest Γ also stand for the longer waves that the mesh misses, so their shares, and those of the lowest frequencies, depend on the mesh.", "Tunnelling between branches is in the conductivity, and is left out of the shares of the heat and of the medians.", "An element's sites are numbered in the order in which the structure lists them.", "Wavevectors q are in the reciprocal axes of the conventional cell.", "The values leave out spin–orbit coupling."], "caution": "The crystal's structure or ground state is in some doubt; see the notes after the results.", "structure": {"cell": {"a": 14.058, "b": 4.257, "c": 7.056, "beta": 95}, "sites": [["K", "4i", 0.1325, 0, 0.1277], ["Sb", "4i", 0.1864, 0, 0.6307], ["Sb", "4i", 0.4471, 0, 0.3163]], "relaxed_in": "r²SCAN+rVV10", "starting_structure": "a calculated one from the Materials Project"}, "values": {"conductivity_W_per_m_K": 1.1, "conductivity_by_axis_W_per_m_K": {"a": 0.78, "b": 1.8, "c": 0.73}, "isotopically_pure_conductivity_W_per_m_K": 1.1, "conductivity_in_100_nm_grains_W_per_m_K": 0.89, "conductivity_by_axis_within_one_100_nm_grain_W_per_m_K": {"a": 0.65, "b": 1.4, "c": 0.59}, "frequency_below_which_heat_is_carried_in_100_nm_grains_cm-1": {"50%": 40, "90%": 94}, "percent_of_heat_by_the_lowest_three_branches_in_100_nm_grains": 60, "lattice_thermal_diffusivity_mm2_per_s": 0.94, "isochoric_heat_capacity_MJ_per_m3_K": 1.16, "heat_carriers": {"median_free_path_nm": 10, "median_speed_km_per_s": 1.4, "median_lifetime_ps": 6.6, "percent_of_heat_capacity_that_carries_half_the_heat": 2.3}, "heat_carriers_along_the_best_direction": {"median_speed_km_per_s": 1.3, "median_lifetime_ps": 5.9, "percent_of_heat_capacity_that_carries_half_the_heat": 1.8}, "heat_carriers_along_the_worst_direction": {"median_speed_km_per_s": 0.92, "median_lifetime_ps": 8.0, "percent_of_heat_capacity_that_carries_half_the_heat": 0.94}, "frequency_below_which_heat_is_carried_cm-1": {"50%": 33, "90%": 89}, "percent_of_heat_by_frequency_cm-1": {"0 to 20": 27, "20 to 40": 32, "40 to 60": 19, "60 to 80": 9, "80 to 100": 6, "100 to 120": 3, "over 120": 4}, "percent_of_heat_by_branch": {"1": 21, "2": 24, "3": 22, "4": 7, "5": 6, "6": 6, "7 to 18": 15}, "modes_that_carry_the_most_heat": [{"branch": 3, "at": "q = (0, 1/19, 0)", "equivalent_wavevectors": 2, "frequency_cm-1": 15, "speed_km_per_s": 3.6, "lifetime_ps": 64, "percent_of_heat": 2.6}, {"branch": 3, "at": "q = (0, 1/19, 1/11)", "equivalent_wavevectors": 4, "frequency_cm-1": 17, "speed_km_per_s": 3.0, "lifetime_ps": 39, "percent_of_heat": 2.1}, {"branch": 2, "at": "q = (1/5, 1/19, 0)", "equivalent_wavevectors": 4, "frequency_cm-1": 11, "speed_km_per_s": 1.7, "lifetime_ps": 72, "percent_of_heat": 1.3}, {"branch": 3, "at": "q = (0, 0, 1/11)", "equivalent_wavevectors": 2, "frequency_cm-1": 13, "speed_km_per_s": 2.9, "lifetime_ps": 42, "percent_of_heat": 1.2}, {"branch": 2, "at": "q = (0, 1/19, 1/11)", "equivalent_wavevectors": 4, "frequency_cm-1": 13, "speed_km_per_s": 2.2, "lifetime_ps": 40, "percent_of_heat": 1.1}, {"branch": 3, "at": "q = (0, 2/19, 1/11)", "equivalent_wavevectors": 4, "frequency_cm-1": 30, "speed_km_per_s": 3.2, "lifetime_ps": 22, "percent_of_heat": 1.1}, {"branch": 2, "at": "q = (0, 1/19, 2/11)", "equivalent_wavevectors": 4, "frequency_cm-1": 17, "speed_km_per_s": 2.8, "lifetime_ps": 26, "percent_of_heat": 0.9}, {"branch": 3, "at": "q = (1/5, 0, 0)", "equivalent_wavevectors": 2, "frequency_cm-1": 13, "speed_km_per_s": 2.5, "lifetime_ps": 36, "percent_of_heat": 0.9}], "heat_capacity_weighted_anharmonic_linewidth_percent_of_frequency": 2.8, "cubic_forces_at_classical_thermal_displacements_percent_of_harmonic": 23, "four_phonon_percent_of_heat_carrying_phonons_scattering": 14, "tunnelling_percent_of_conductivity": 6}, "ground_state": {"method": "r²SCAN+rVV10", "program": "dft", "energy_above_hull_meV_per_atom": 0, "magnetic_order": "none"}, "notes_on_the_results": {"notes": ["The conductivity would be 18% higher without four-phonon scattering, and 4% lower in the relaxation-time approximation.", "Our own correction for the longest sound waves, which phono3py's mesh samples poorly, gives 7% of the conductivity.", "The grains' walls are taken to scatter every phonon. The conductivity in grains includes 0.07 W/(m K) of tunnelling, which was calculated again with the walls' scattering added to the modes' widths. The values by axis within one grain include tunnelling.", "Tunnelling isn't calculated again for the mean values without four-phonon scattering and with one isotope of each element, but is held at 0.07 W/(m K).", "By the fitted force constants, the lowest optical mode at Γ is 39 cm⁻¹, moving the atoms mostly along c, with 90% of its kinetic energy on Sb (57% on Sb2 and 33% on Sb1) and 10% on K; and the lowest mode of the waves that double the cell, at q = (0, 0, 1/2), is 20 cm⁻¹, moving the atoms mostly along b, with 92% of its kinetic energy on Sb (47% on Sb1 and 45% on Sb2). Under 40 cm⁻¹ the fit can be off by tens of cm⁻¹, and can hide a weak instability. A mode can be low because its atoms are heavy, so these shares needn't show which atom is held most loosely.", "A separate calculation of its harmonic spectrum, by frozen waves, found no imaginary mode at its own wavevectors.", "The remaining notes are on the crystal's structure and ground state.", "Only estimates put some other structures of this formula higher, so one may still be lower. They rest partly on a stored DFT result in the DFT code's r²SCAN, shifted by a fit to the scale of the DFT code's r²SCAN+rVV10, and partly on a structure that a learned potential relaxed, and DFT didn't.", "In r²SCAN+rVV10, a gap as narrow as this crystal's is often half the real one, or less."]}, "run_times": {"this_property": ["Drawing of randomly displaced supercells: 2 s on 4 vCPUs (AMD EPYC).", "r²SCAN+rVV10 single point, 138 runs: from 6 s (30 atoms, 6 k-points) to 17 s (30 atoms, 18 k-points) on 16 vCPUs (AMD EPYC), summing to 23 min.", "r²SCAN+rVV10 single point, 110 runs: from 9 s (18 atoms, 2×2×2 k-mesh) to 24 s (24 atoms, 2×2×2 k-mesh) on 4 vCPUs (AMD EPYC), summing to 30 min.", "r²SCAN DFPT permittivity and Born charges with their ground state (6 atoms, 120 k-points, 847-point k-mesh for the density and further k-points of its own for the field's response): 1.8 min on 16 vCPUs (AMD EPYC).", "phono3py and FourPhonon, phonon Boltzmann transport with three-phonon scattering and randomly sampled four-phonon processes, after a fit of force constants to given forces (6 atoms, 2,090 three-phonon q-points): 5.9 min on 16 vCPUs (AMD EPYC).", "Together these used 10 vCPU-hours."]}}